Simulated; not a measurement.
{"formula": "Yb2FeC4", "space_group": "Ibam", "property": "orbital make-up of the electronic states", "method": {"name": "r²SCAN, with Löwdin's projections of the states", "program": "our DFT code", "known_error": "In our tests on 61 crystals, our DFT code and VASP agreed within 0.05 eV on a centre and 1 point on a share nine times in ten, but another choice of orbitals often changes a share by 10 to 60% of itself, and typically moves a centre by 0.1 eV, or by 0.3 for an early metal's d and 0.7 for a metal's p."}, "notes": ["Our DFT code projects the states on free atoms' orbitals, made orthogonal by Löwdin's method, and our own script averages over energy, so counts and shares are approximate.", "A shell's centre is the mean energy of the middle 80% of its filled states, over all its element's atoms, and its marks are the means around their 10% and 90% points. Its count includes its share of the bonds, so a formally empty shell has one too.", "Energies are from the Fermi level, and states are counted down to −12 eV, or −17 for Yb 5d and C 2p. A shell may have gaps between its marks, so its centre is a mean and needn't be a level. Weight in a distant band can pull a mark far out, and the centre too.", "Densities of states are of both spins, and are converged to about 5%, except beside narrow peaks and in dips. Those at the Fermi level are averaged over about 0.1 eV, so beside a steep edge they take in its tail.", "The rest of the states lies in shells that aren't named, such as most elements' outer s, or in no orbital, as between the atoms. Most metals' empty p shells aren't projected on, so their neighbours' counts and shares take in part of that weight.", "The d shell of Yb is wide enough to take in part of the neighbours' states, so its weight in the filled states and at the Fermi level can be too high.", "These states are calculated without spin–orbit coupling, which would split Yb 4f.", "The remaining notes are on the crystal's structure and ground state.", "r²SCAN binds trivalent Yb too weakly, by about 0.6 eV for each Yb atom beyond its usual error, and divalent YbCl₂ by 0.4, in our tests against measurement. It also puts Yb's filled 4f levels too high, which narrows the gap of a compound of divalent Yb or closes it. r²SCAN puts the magnetic metals Cr, Fe and Co too low in energy beside many of their compounds, so one that has been made can seem unstable, most of all where that element is among its competing phases.", "r²SCAN can give a metal moments that are too large, or that the real one lacks, and can choose the wrong order."], "caution": "The crystal's structure or ground state is in some doubt; see the notes after the results.", "structure": {"cell": {"a": 7.568, "b": 9.581, "c": 4.97}, "sites": [["Yb", "8j", 0.1589, 0.3561, 0], ["Fe", "4a", 0, 0, 0.25], ["C", "8j", 0.1544, 0.6282, 0], ["C", "8j", 0.1789, 0.0853, 0]], "relaxed_in": "r²SCAN", "starting_structure": "a calculated one from the Materials Project"}, "values": {"filled_shells": {"Yb 5d": {"electrons_per_atom": 1.8, "centre_eV": null, "lower_mark_eV": null, "upper_mark_eV": -0.7}, "Yb 4f": {"electrons_per_atom": 13.5, "centre_eV": -0.59, "lower_mark_eV": -0.9, "upper_mark_eV": -0.3}, "Fe 3d": {"electrons_per_atom": 6.6, "centre_eV": -2.85, "lower_mark_eV": -5.9, "upper_mark_eV": -1.0}, "C 2p": {"electrons_per_atom": 3.2, "centre_eV": -4.86, "lower_mark_eV": -10.0, "upper_mark_eV": -1.6}}, "states_at_the_fermi_level_per_eV_per_atom": 0.74, "mean_states_per_eV_per_atom_in_ranges_from_the_fermi_level": {"−1.5 to 0 eV": 2.93, "−0.3 to 0 eV": 1.47, "0 to 0.3 eV": 0.51, "0 to 1.5 eV": 0.38}, "shares_at_the_fermi_level_percent": {"Yb 4f": 68, "C 2p": 11, "Fe 3d": 11, "Yb 5d": 8, "the rest": 2}, "states_at_the_fermi_level_per_eV_per_atom_of_its_element": {"Yb 5d": 0.21, "Yb 4f": 1.76, "Fe 3d": 0.58, "C 2p": 0.15}}, "ground_state": {"method": "r²SCAN", "program": "our DFT code", "energy_above_hull_meV_per_atom": 26, "magnetic_order": "antiferromagnetic"}, "notes_on_the_results": {"notes": ["Part of Yb 5d lies far down, among the s bands, which pull its lower mark down to −13.5 eV, and can pull its centre too, which comes out at −4.66 eV, so neither is given as a value.", "Within 1.5 eV of the Fermi level the density of states, per eV and atom and averaged over about 0.1 eV, is highest (7.02) at −0.65 eV. It stays above half of that from −0.88 to −0.28 eV. Within 1.5 eV of the Fermi level it is lowest (0.23) at +0.95 eV.", "The remaining notes are on the crystal's structure and ground state.", "In its magnetic order, a distortion shifts atoms by up to 0.02 Å, which is averaged out in the structure that is given.", "Spin–orbit coupling takes the ground state's density of states at the Fermi level from 0.74 to 1.03 per eV per atom. So large a change may come from a sharp peak, and is then unreliable."]}, "run_times": {"this_property": ["Our DFT code, r²SCAN single point with density of states (28 atoms, 180 k-points, 968-point k-mesh for the density of states, spin-polarised): 7.3 min on 16 vCPUs (AMD EPYC)."]}}